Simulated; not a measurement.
{"formula": "BiAl2SbO8", "space_group": "Cmmm", "property": "Mössbauer parameters", "of": {"nucleus": "121Sb"}, "method": {"name": "r²SCAN", "program": "dft", "known_error": "In our tests its isomer shifts missed 16 measured ones by 0.5 mm/s on average, and its quadrupole couplings missed 83 measured ones of various elements, three of them Sb's, by 10% in the median."}, "notes": ["The parameters are for atoms at rest. Velocities are for the γ ray of 37.13 keV. The coupling is eQVzz, for the ground level's tabulated quadrupole moment Q of −543 mb (Stone, IAEA, INDC(NDS)-0833, 2021).", "The isomer shift is against InSb, from the density at the nucleus by a straight line that is fitted to the measured shifts of 16 sites. In our tests that line put InSb itself at +0.47 mm/s, and not at zero. How well it ranks similar crystals hasn't been tested.", "Spin–orbit coupling is left out, which can move the gradients at and beside Bi and Sb. In our tests it moved some heavy elements' by next to nothing, and Bi's in Bi₂Se₃ by over half.", "The remaining notes are on the crystal's structure and ground state.", "The gap in r²SCAN is typically 20 to 30% too narrow, by our tests."], "structure": {"cell": {"a": 6.374, "b": 6.487, "c": 6.188}, "sites": [["Bi", "2a", 0, 0, 0], ["Al", "4l", 0, 0.5, 0.2579], ["Sb", "2d", 0, 0, 0.5], ["O", "4g", 0.321, 0, 0], ["O", "4h", 0.309, 0, 0.5], ["O", "8n", 0, 0.2065, 0.2625]], "relaxed_in": "r²SCAN", "starting_structure": "a calculated one from the Alexandria database"}, "values": {"sites": {"Sb": {"isomer_shift_mm_per_s": 8.45, "quadrupole_coupling_mm_per_s": 3.4, "Vzz_1e21_V_per_m2": -7.75, "asymmetry": 0.46, "Vzz_axis": "along a (towards a neighbouring O)"}}}, "ground_state": {"method": "r²SCAN", "program": "dft", "energy_above_hull_meV_per_atom": 69, "magnetic_order": "none"}, "notes_on_the_results": {"notes": ["By Löwdin's projections, Sb's valence shell holds 0.96 s and 1.73 p electrons, of which the p orbital along the axis of Vzz holds 0.60 electrons, and the two across it 0.57 each on average. These counts move charge from anions to cations, so they compare only between sites with like neighbours, and to about 0.03 electron. In our tests an imbalance of under 0.2 electron followed the gradient poorly. In a few test crystals an s electron was worth about −19 mm/s of shift, and a p electron +1."]}, "run_times": {"this_property": ["r²SCAN single point with electric field gradients (12 atoms, 300 k-points): 12 s on 4 vCPUs (AMD EPYC).", "r²SCAN single point (12 atoms, 300 k-points): 17 s on 4 vCPUs (AMD EPYC).", "Together these used 1.9 vCPU-minutes."]}}